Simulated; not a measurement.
{"material": "amorphous La₂Sr₂O₅ on 4H-SiC", "family": "amorphous insulators on GaN and silicon carbide", "design": {"channel": "4H-SiC", "host": "La", "guest": "Sr", "share": 0.5, "nitrogen": 0}, "what": "one periodic stack of amorphous La₂Sr₂O₅ and 4H-SiC(0001), with two interfaces", "formula": "La20Sr20C120H24O62Si120", "method": "Quenched from the melt with the learned potential PET-MAD, and partly relaxed in r²SCAN with the channel's inner planes held. The barriers use this stack's line-up, HSE06 edges for the channel, and dielectric-dependent PBE0 edges for the vibrating glass. The channel is two mirrored halves, whose backs are capped with hydrogen and face each other across a gap.", "check_against_measurements": {"summary": "Barriers for holes were compared with 18 photoemission values from three groups, mostly of simple oxides on GaN. A change of insulator within one group's values was 0.63 eV off, against 1.03 eV for predicting no change, but among the metal oxides alone it was hardly better than predicting no change. Barriers for electrons failed the same check (1.6 eV off, no better than no change), and oxynitrides, the interface's own dipole and the other properties are unchecked.", "properties": {"barrier for holes": {"bar": "missed, with an error in a change of 0.63 eV, where 0.5 was allowed and predicting no change gives 1.03", "least_change_taken_as_resolved": "0.65 eV"}}, "failed": {"barrier for electrons": "an error in a change of 1.63 eV, against a bar of 0.50 and 1.60 for predicting no change"}}, "known_limit": "Against 12 measured cases on GaN and SiC, ten of this method's conduction edges were within about 0.8 eV, as often high as low. MgO's was about 3 eV too low, and that of an oxide of Al and Ti 1.5 eV too high. So a change in the barrier for electrons between insulators was no better than predicting none.", "caveats": ["By our own rule, a cell is partly crystallised if its cations' strongest Bragg peak is over half a perfect crystal's. Glassy ones have 0.15 to 0.4 of it, and some lie between.", "The hybrid's gaps of these glasses can miss those of real films by about 2 eV either way. Silica's is 9.9 eV against a measured 8.9 (Afanas'ev and Stesmans, 2000), and MgO's barriers on GaN are 2.3 eV for holes and 0.1 for electrons, against a measured 1.2 and 2.8 (Supardan and colleagues, 2019)."], "quench_ps": 13.8, "partly_crystallised": false, "strongest_bragg_peak_of_the_cations": 0.278, "barriers_ev": {"electrons": 0.055, "holes": 1.35}, "r2scan_gap_at_one_k_point_ev": 0.999, "largest_force_left_ev_angstrom": 0.07, "structure_from_learned_potential": {"lattice_angstrom": [[9.228, 5.328, 0.0], [-9.228, 5.328, 0.0], [0.0, 0.0, 49.18]], "sites_fractional": [["Si", 0.0049, 0.5039, 0.5574], ["Si", 0.1664, 0.8359, 0.5507], ["Si", 0.9996, 0.0028, 0.5586], ["Si", 0.1731, 0.3388, 0.5577], ["Si", 0.3353, 0.6697, 0.5567], ["Si", 0.3287, 0.1641, 0.5579], ["Si", 0.5039, 0.5022, 0.5585], ["Si", 0.6668, 0.8352, 0.5593], ["Si", 0.4974, 0.9992, 0.5574], ["Si", 0.6674, 0.3339, 0.5576], ["Si", 0.8371, 0.6638, 0.5593], ["Si", 0.8366, 0.1697, 0.5594], ["C", 0.1685, 0.6687, 0.5432], ["C", 0.3346, 0.0029, 0.5434], ["C", 0.1657, 0.1676, 0.5447], ["C", 0.338, 0.504, 0.5445], ["C", 0.5018, 0.8352, 0.5445], ["C", 0.4986, 0.3323, 0.5452], ["C", 0.671, 0.669, 0.546], ["C", 0.8332, 0.0018, 0.5456], ["C", 0.6676, 0.1664, 0.5455], ["C", 0.8355, 0.4996, 0.5446], ["C", 0.9977, 0.8348, 0.5446], ["C", 0.0029, 0.3356, 0.5453], ["Si", 0.1668, 0.6665, 0.5051], ["Si", 0.334, 0.001, 0.5052], ["Si", 0.1663, 0.167, 0.5064], ["Si", 0.3345, 0.5006, 0.5062], ["Si", 0.501, 0.8337, 0.5063], ["Si", 0.4995, 0.3333, 0.5066], ["Si", 0.6674, 0.6671, 0.507], ["Si", 0.8331, 0.0005, 0.5069], ["Si", 0.6673, 0.1666, 0.5066], ["Si", 0.8332, 0.4997, 0.5064], ["Si", 0.9987, 0.8335, 0.5058], ["Si", 0.9999, 0.3331, 0.5066], ["C", 0.1667, 0.5, 0.4933], ["C", 0.3333, 0.8333, 0.4933], ["C", 0.1667, 1.0, 0.4933], ["C", 0.3333, 0.3333, 0.4933], ["C", 0.5, 0.6667, 0.4933], ["C", 0.5, 0.1667, 0.4933], ["C", 0.6667, 0.5, 0.4933], ["C", 0.8333, 0.8333, 0.4933], ["C", 0.6667, 1.0, 0.4933], ["C", 0.8333, 0.3333, 0.4933], ["C", 0.0, 0.6667, 0.4933], ["C", 0.0, 0.1667, 0.4933], ["Si", 0.1667, 0.5, 0.4548], ["Si", 0.3333, 0.8333, 0.4548], ["Si", 0.1667, 1.0, 0.4548], ["Si", 0.3333, 0.3333, 0.4548], ["Si", 0.5, 0.6667, 0.4548], ["Si", 0.5, 0.1667, 0.4548], ["Si", 0.6667, 0.5, 0.4548], ["Si", 0.8333, 0.8333, 0.4548], ["Si", 0.6667, 1.0, 0.4548], ["Si", 0.8333, 0.3333, 0.4548], ["Si", 0.0, 0.6667, 0.4548], ["Si", 0.0, 0.1667, 0.4548], ["C", 0.1667, 0.6667, 0.442], ["C", 0.3333, 0.0, 0.442], ["C", 0.1667, 0.1667, 0.442], ["C", 0.3333, 0.5, 0.442], ["C", 0.5, 0.8333, 0.442], ["C", 0.5, 0.3333, 0.442], ["C", 0.6667, 0.6667, 0.442], ["C", 0.8333, 0.0, 0.442], ["C", 0.6667, 0.1667, 0.442], ["C", 0.8333, 0.5, 0.442], ["C", 0.0, 0.8333, 0.442], ["C", 0.0, 0.3333, 0.442], ["Si", 0.1667, 0.6667, 0.4036], ["Si", 0.3333, 0.0, 0.4036], ["Si", 0.1667, 0.1667, 0.4036], ["Si", 0.3333, 0.5, 0.4036], ["Si", 0.5, 0.8333, 0.4036], ["Si", 0.5, 0.3333, 0.4036], ["Si", 0.6667, 0.6667, 0.4036], ["Si", 0.8333, 0.0, 0.4036], ["Si", 0.6667, 0.1667, 0.4036], ["Si", 0.8333, 0.5, 0.4036], ["Si", 0.0, 0.8333, 0.4036], ["Si", 0.0, 0.3333, 0.4036], ["C", 1.0, 0.5, 0.3909], ["C", 0.1667, 0.8333, 0.3909], ["C", 0.0, 0.0, 0.3909], ["C", 0.1667, 0.3333, 0.3909], ["C", 0.3333, 0.6667, 0.3909], ["C", 0.3333, 0.1667, 0.3909], ["C", 0.5, 0.5, 0.3909], ["C", 0.6667, 0.8333, 0.3909], ["C", 0.5, 1.0, 0.3909], ["C", 0.6667, 0.3333, 0.3909], ["C", 0.8333, 0.6667, 0.3909], ["C", 0.8333, 0.1667, 0.3909], ["Si", 1.0, 0.5, 0.3524], ["Si", 0.1667, 0.8333, 0.3524], ["Si", 0.0, 0.0, 0.3524], ["Si", 0.1667, 0.3333, 0.3524], ["Si", 0.3333, 0.6667, 0.3524], ["Si", 0.3333, 0.1667, 0.3524], ["Si", 0.5, 0.5, 0.3524], ["Si", 0.6667, 0.8333, 0.3524], ["Si", 0.5, 1.0, 0.3524], ["Si", 0.6667, 0.3333, 0.3524], ["Si", 0.8333, 0.6667, 0.3524], ["Si", 0.8333, 0.1667, 0.3524], ["C", 0.1667, 0.6667, 0.3396], ["C", 0.3333, 0.0, 0.3396], ["C", 0.1667, 0.1667, 0.3396], ["C", 0.3333, 0.5, 0.3396], ["C", 0.5, 0.8333, 0.3396], ["C", 0.5, 0.3333, 0.3396], ["C", 0.6667, 0.6667, 0.3396], ["C", 0.8333, 0.0, 0.3396], ["C", 0.6667, 0.1667, 0.3396], ["C", 0.8333, 0.5, 0.3396], ["C", 0.0, 0.8333, 0.3396], ["C", 0.0, 0.3333, 0.3396], ["H", 0.1667, 0.6667, 0.3179], ["H", 0.3333, 0.0, 0.3179], ["H", 0.1667, 0.1667, 0.3179], ["H", 0.3333, 0.5, 0.3179], ["H", 0.5, 0.8333, 0.3179], ["H", 0.5, 0.3333, 0.3179], ["H", 0.6667, 0.6667, 0.3179], ["H", 0.8333, 0.0, 0.3179], ["H", 0.6667, 0.1667, 0.3179], ["H", 0.8333, 0.5, 0.3179], ["H", 0.0, 0.8333, 0.3179], ["H", 0.0, 0.3333, 0.3179], ["Si", 0.0013, 0.5027, 0.9985], ["Si", 0.17, 0.8354, 0.0078], ["Si", 0.9982, 0.9976, 0.9977], ["Si", 0.1671, 0.3353, 0.9975], ["Si", 0.3346, 0.668, 0.9993], ["Si", 0.3339, 0.1684, 0.9983], ["Si", 0.4955, 0.499, 0.9989], ["Si", 0.6667, 0.8319, 0.0086], ["Si", 0.5073, 0.0004, 0.9989], ["Si", 0.667, 0.3341, 0.9977], ["Si", 0.8325, 0.6641, 0.9994], ["Si", 0.8361, 0.1711, 0.9989], ["C", 0.1686, 0.6672, 0.0132], ["C", 0.3388, 0.0027, 0.0123], ["C", 0.1646, 0.1654, 0.0112], ["C", 0.3321, 0.5008, 0.0124], ["C", 0.4998, 0.8327, 0.0136], ["C", 0.5003, 0.3345, 0.0117], ["C", 0.6664, 0.664, 0.0129], ["C", 0.8346, 0.0009, 0.0125], ["C", 0.6683, 0.1688, 0.0122], ["C", 0.8332, 0.4997, 0.0122], ["C", 0.9999, 0.8331, 0.0125], ["C", 0.0022, 0.3363, 0.012], ["Si", 0.1665, 0.6653, 0.0519], ["Si", 0.3353, 0.0018, 0.0516], ["Si", 0.1664, 0.1671, 0.0501], ["Si", 0.3325, 0.4992, 0.0507], ["Si", 0.4994, 0.8333, 0.0522], ["Si", 0.4998, 0.3335, 0.0504], ["Si", 0.6661, 0.6646, 0.0519], ["Si", 0.8347, 0.0017, 0.0517], ["Si", 0.6673, 0.1681, 0.0506], ["Si", 0.8329, 0.4989, 0.0506], ["Si", 0.9997, 0.8334, 0.0517], ["Si", 0.0003, 0.3341, 0.0504], ["C", 0.1667, 0.5, 0.0639], ["C", 0.3333, 0.8333, 0.0639], ["C", 0.1667, 1.0, 0.0639], ["C", 0.3333, 0.3333, 0.0639], ["C", 0.5, 0.6667, 0.0639], ["C", 0.5, 0.1667, 0.0639], ["C", 0.6667, 0.5, 0.0639], ["C", 0.8333, 0.8333, 0.0639], ["C", 0.6667, 1.0, 0.0639], ["C", 0.8333, 0.3333, 0.0639], ["C", 0.0, 0.6667, 0.0639], ["C", 0.0, 0.1667, 0.0639], ["Si", 0.1667, 0.5, 0.1024], ["Si", 0.3333, 0.8333, 0.1024], ["Si", 0.1667, 1.0, 0.1024], ["Si", 0.3333, 0.3333, 0.1024], ["Si", 0.5, 0.6667, 0.1024], ["Si", 0.5, 0.1667, 0.1024], ["Si", 0.6667, 0.5, 0.1024], ["Si", 0.8333, 0.8333, 0.1024], ["Si", 0.6667, 1.0, 0.1024], ["Si", 0.8333, 0.3333, 0.1024], ["Si", 0.0, 0.6667, 0.1024], ["Si", 0.0, 0.1667, 0.1024], ["C", 0.1667, 0.6667, 0.1152], ["C", 0.3333, 0.0, 0.1152], ["C", 0.1667, 0.1667, 0.1152], ["C", 0.3333, 0.5, 0.1152], ["C", 0.5, 0.8333, 0.1152], ["C", 0.5, 0.3333, 0.1152], ["C", 0.6667, 0.6667, 0.1152], ["C", 0.8333, 0.0, 0.1152], ["C", 0.6667, 0.1667, 0.1152], ["C", 0.8333, 0.5, 0.1152], ["C", 0.0, 0.8333, 0.1152], ["C", 0.0, 0.3333, 0.1152], ["Si", 0.1667, 0.6667, 0.1536], ["Si", 0.3333, 0.0, 0.1536], ["Si", 0.1667, 0.1667, 0.1536], ["Si", 0.3333, 0.5, 0.1536], ["Si", 0.5, 0.8333, 0.1536], ["Si", 0.5, 0.3333, 0.1536], ["Si", 0.6667, 0.6667, 0.1536], ["Si", 0.8333, 0.0, 0.1536], ["Si", 0.6667, 0.1667, 0.1536], ["Si", 0.8333, 0.5, 0.1536], ["Si", 0.0, 0.8333, 0.1536], ["Si", 0.0, 0.3333, 0.1536], ["C", 1.0, 0.5, 0.1663], ["C", 0.1667, 0.8333, 0.1663], ["C", 0.0, 0.0, 0.1663], ["C", 0.1667, 0.3333, 0.1663], ["C", 0.3333, 0.6667, 0.1663], ["C", 0.3333, 0.1667, 0.1663], ["C", 0.5, 0.5, 0.1663], ["C", 0.6667, 0.8333, 0.1663], ["C", 0.5, 1.0, 0.1663], ["C", 0.6667, 0.3333, 0.1663], ["C", 0.8333, 0.6667, 0.1663], ["C", 0.8333, 0.1667, 0.1663], ["Si", 1.0, 0.5, 0.2048], ["Si", 0.1667, 0.8333, 0.2048], ["Si", 0.0, 0.0, 0.2048], ["Si", 0.1667, 0.3333, 0.2048], ["Si", 0.3333, 0.6667, 0.2048], ["Si", 0.3333, 0.1667, 0.2048], ["Si", 0.5, 0.5, 0.2048], ["Si", 0.6667, 0.8333, 0.2048], ["Si", 0.5, 1.0, 0.2048], ["Si", 0.6667, 0.3333, 0.2048], ["Si", 0.8333, 0.6667, 0.2048], ["Si", 0.8333, 0.1667, 0.2048], ["C", 0.1667, 0.6667, 0.2176], ["C", 0.3333, 0.0, 0.2176], ["C", 0.1667, 0.1667, 0.2176], ["C", 0.3333, 0.5, 0.2176], ["C", 0.5, 0.8333, 0.2176], ["C", 0.5, 0.3333, 0.2176], ["C", 0.6667, 0.6667, 0.2176], ["C", 0.8333, 0.0, 0.2176], ["C", 0.6667, 0.1667, 0.2176], ["C", 0.8333, 0.5, 0.2176], ["C", 0.0, 0.8333, 0.2176], ["C", 0.0, 0.3333, 0.2176], ["H", 0.1667, 0.6667, 0.2394], ["H", 0.3333, 0.0, 0.2394], ["H", 0.1667, 0.1667, 0.2394], ["H", 0.3333, 0.5, 0.2394], ["H", 0.5, 0.8333, 0.2394], ["H", 0.5, 0.3333, 0.2394], ["H", 0.6667, 0.6667, 0.2394], ["H", 0.8333, 0.0, 0.2394], ["H", 0.6667, 0.1667, 0.2394], ["H", 0.8333, 0.5, 0.2394], ["H", 0.0, 0.8333, 0.2394], ["H", 0.0, 0.3333, 0.2394], ["Sr", 0.7707, 0.9228, 0.8025], ["O", 0.4985, 0.512, 0.9661], ["O", 0.8869, 0.5791, 0.9116], ["O", 0.7445, 0.5585, 0.6548], ["Sr", 0.8589, 0.043, 0.6858], ["O", 0.6973, 0.0988, 0.9106], ["Sr", 0.0579, 0.751, 0.9433], ["La", 0.5617, 0.5641, 0.6837], ["O", 0.4229, 0.6651, 0.7047], ["O", 0.6125, 0.224, 0.6441], ["Sr", 0.0348, 0.0199, 0.853], ["O", 0.4732, 0.9885, 0.5901], ["O", 0.9479, 0.4984, 0.7045], ["Sr", 0.6973, 0.9365, 0.9437], ["Sr", 0.825, 0.3417, 0.8064], ["O", 0.4668, 0.9011, 0.7521], ["O", 0.7715, 0.9562, 0.8534], ["La", 0.2332, 0.6861, 0.7621], ["O", 0.3055, 0.6488, 0.89], ["O", 0.0827, 0.2729, 0.7048], ["O", 0.268, 0.9969, 0.712], ["Sr", 0.1447, 0.242, 0.7931], ["O", 0.9024, 0.3729, 0.8584], ["O", 0.6444, 0.6838, 0.7744], ["Sr", 0.8596, 0.3406, 0.9342], ["O", 0.3958, 0.8454, 0.6414], ["O", 0.8428, 0.1743, 0.5929], ["O", 0.0419, 0.7363, 0.7596], ["Sr", 0.5717, 0.4778, 0.806], ["O", 0.9392, 0.3005, 0.6531], ["La", 0.0508, 0.1948, 0.622], ["O", 0.2536, 0.3338, 0.9007], ["O", 0.7576, 0.7049, 0.7112], ["O", 0.8763, 0.1632, 0.7895], ["O", 0.7165, 0.3103, 0.7589], ["La", 0.4754, 0.3099, 0.6197], ["O", 0.5912, 0.3352, 0.8992], ["O", 0.3378, 0.6833, 0.9669], ["O", 0.8577, 0.6612, 0.5919], ["Sr", 0.1495, 0.4261, 0.8658], ["La", 0.5527, 0.7479, 0.8711], ["Sr", 0.0862, 0.9735, 0.7487], ["Sr", 0.7973, 0.5639, 0.7468], ["O", 0.1757, 0.3417, 0.9645], ["Sr", 0.4328, 0.8904, 0.6894], ["O", 0.3563, 0.3995, 0.6526], ["O", 0.5176, 0.9867, 0.9668], ["O", 0.037, 0.0218, 0.6564], ["La", 0.4779, 0.1327, 0.7418], ["O", 0.5279, 0.3428, 0.7046], ["O", 0.0286, 0.528, 0.59], ["O", 0.659, 0.8369, 0.5926], ["La", 0.0284, 0.7674, 0.8089], ["O", 0.0118, 0.9743, 0.8033], ["O", 0.6691, 0.3371, 0.9644], ["O", 0.9961, 0.0004, 0.5917], ["O", 0.509, 0.5019, 0.5917], ["La", 0.7157, 0.3187, 0.6851], ["O", 0.2154, 0.288, 0.8383], ["Sr", 0.9702, 0.7295, 0.6827], ["O", 0.102, 0.4362, 0.7683], ["Sr", 0.4816, 0.1199, 0.9327], ["La", 0.6287, 0.8087, 0.7386], ["O", 0.1882, 0.3461, 0.5905], ["O", 0.9786, 0.9751, 0.9653], ["O", 0.8401, 0.1646, 0.9665], ["La", 0.8619, 0.4579, 0.623], ["La", 0.8033, 0.5265, 0.8652], ["O", 0.0719, 0.6478, 0.6475], ["Sr", 0.1585, 0.1426, 0.9353], ["O", 0.3272, 0.149, 0.7736], ["La", 0.4053, 0.2908, 0.8668], ["La", 0.3353, 0.5407, 0.9321], ["Sr", 0.2513, 0.188, 0.6865], ["La", 0.9023, 0.2455, 0.7454], ["O", 0.3157, 0.1447, 0.5908], ["O", 0.6738, 0.8648, 0.6529], ["O", 0.0134, 0.5234, 0.9661], ["Sr", 0.4573, 0.6468, 0.6226], ["O", 0.5943, 0.2668, 0.8349], ["O", 0.3355, 0.1586, 0.9659], ["O", 0.8294, 0.67, 0.9668], ["O", 0.2315, 0.9567, 0.9144], ["Sr", 0.8331, 0.8131, 0.6239], ["La", 0.2204, 0.792, 0.612], ["La", 0.121, 0.4673, 0.682], ["O", 0.6659, 0.1036, 0.704], ["O", 0.2748, 0.0464, 0.8525], ["La", 0.6665, 0.5276, 0.9323], ["O", 0.6685, 0.3368, 0.5907], ["O", 0.2437, 0.7689, 0.804], ["Sr", 0.4064, 0.036, 0.8142], ["O", 0.5692, 0.5505, 0.8526], ["O", 0.8172, 0.5592, 0.8122], ["O", 0.3242, 0.6769, 0.5894], ["La", 0.2415, 0.8419, 0.8762], ["O", 0.8645, 0.0035, 0.7381], ["La", 0.6935, 0.1315, 0.8662], ["O", 0.5889, 0.6968, 0.9155], ["O", 0.0029, 0.761, 0.8573], ["O", 0.4756, 0.9229, 0.8567], ["La", 0.6336, 0.0262, 0.6242]]}, "structure_after_r2scan": {"lattice_angstrom": [[9.228, 5.328, 0.0], [-9.228, 5.328, 0.0], [0.0, 0.0, 49.18]], "sites_fractional": [["Si", 0.0025, 0.5015, 0.5572], ["Si", 0.1658, 0.8347, 0.5477], ["Si", 0.9986, 0.0016, 0.5585], ["Si", 0.1713, 0.3376, 0.5578], ["Si", 0.3359, 0.6683, 0.5566], ["Si", 0.3275, 0.164, 0.5581], ["Si", 0.503, 0.5007, 0.5586], ["Si", 0.666, 0.833, 0.5592], ["Si", 0.497, 0.9971, 0.5573], ["Si", 0.6669, 0.3323, 0.5577], ["Si", 0.8361, 0.6616, 0.5592], ["Si", 0.8356, 0.1682, 0.5593], ["C", 0.1679, 0.6678, 0.5433], ["C", 0.3334, 0.0018, 0.5436], ["C", 0.1648, 0.1667, 0.5448], ["C", 0.337, 0.5024, 0.5446], ["C", 0.5014, 0.8338, 0.5443], ["C", 0.4982, 0.3311, 0.5453], ["C", 0.6705, 0.6673, 0.546], ["C", 0.8325, 0.0002, 0.5455], ["C", 0.6666, 0.165, 0.5455], ["C", 0.8343, 0.4981, 0.5445], ["C", 0.9978, 0.8336, 0.5447], ["C", 0.0018, 0.3344, 0.5452], ["Si", 0.1668, 0.6659, 0.5048], ["Si", 0.3344, 0.0014, 0.505], ["Si", 0.1661, 0.1672, 0.5065], ["Si", 0.3347, 0.5004, 0.5064], ["Si", 0.5014, 0.8334, 0.5063], ["Si", 0.4993, 0.3333, 0.5068], ["Si", 0.6671, 0.6665, 0.5072], ["Si", 0.833, 0.0005, 0.507], ["Si", 0.6673, 0.1661, 0.5068], ["Si", 0.8325, 0.4989, 0.5064], ["Si", 0.9981, 0.8333, 0.5054], ["Si", 0.9995, 0.3326, 0.5067], ["C", 0.1667, 0.5, 0.4933], ["C", 0.3333, 0.8333, 0.4933], ["C", 0.1667, 1.0, 0.4933], ["C", 0.3333, 0.3333, 0.4933], ["C", 0.5, 0.6667, 0.4933], ["C", 0.5, 0.1667, 0.4933], ["C", 0.6667, 0.5, 0.4933], ["C", 0.8333, 0.8333, 0.4933], ["C", 0.6667, 1.0, 0.4933], ["C", 0.8333, 0.3333, 0.4933], ["C", 0.0, 0.6667, 0.4933], ["C", 0.0, 0.1667, 0.4933], ["Si", 0.1667, 0.5, 0.4548], ["Si", 0.3333, 0.8333, 0.4548], ["Si", 0.1667, 1.0, 0.4548], ["Si", 0.3333, 0.3333, 0.4548], ["Si", 0.5, 0.6667, 0.4548], ["Si", 0.5, 0.1667, 0.4548], ["Si", 0.6667, 0.5, 0.4548], ["Si", 0.8333, 0.8333, 0.4548], ["Si", 0.6667, 1.0, 0.4548], ["Si", 0.8333, 0.3333, 0.4548], ["Si", 0.0, 0.6667, 0.4548], ["Si", 0.0, 0.1667, 0.4548], ["C", 0.1667, 0.6667, 0.442], ["C", 0.3333, 0.0, 0.442], ["C", 0.1667, 0.1667, 0.442], ["C", 0.3333, 0.5, 0.442], ["C", 0.5, 0.8333, 0.442], ["C", 0.5, 0.3333, 0.442], ["C", 0.6667, 0.6667, 0.442], ["C", 0.8333, 0.0, 0.442], ["C", 0.6667, 0.1667, 0.442], ["C", 0.8333, 0.5, 0.442], ["C", 0.0, 0.8333, 0.442], ["C", 0.0, 0.3333, 0.442], ["Si", 0.1667, 0.6667, 0.4036], ["Si", 0.3333, 0.0, 0.4036], ["Si", 0.1667, 0.1667, 0.4036], ["Si", 0.3333, 0.5, 0.4036], ["Si", 0.5, 0.8333, 0.4036], ["Si", 0.5, 0.3333, 0.4036], ["Si", 0.6667, 0.6667, 0.4036], ["Si", 0.8333, 0.0, 0.4036], ["Si", 0.6667, 0.1667, 0.4036], ["Si", 0.8333, 0.5, 0.4036], ["Si", 0.0, 0.8333, 0.4036], ["Si", 0.0, 0.3333, 0.4036], ["C", 1.0, 0.5, 0.3909], ["C", 0.1667, 0.8333, 0.3909], ["C", 0.0, 0.0, 0.3909], ["C", 0.1667, 0.3333, 0.3909], ["C", 0.3333, 0.6667, 0.3909], ["C", 0.3333, 0.1667, 0.3909], ["C", 0.5, 0.5, 0.3909], ["C", 0.6667, 0.8333, 0.3909], ["C", 0.5, 1.0, 0.3909], ["C", 0.6667, 0.3333, 0.3909], ["C", 0.8333, 0.6667, 0.3909], ["C", 0.8333, 0.1667, 0.3909], ["Si", 1.0, 0.5, 0.3524], ["Si", 0.1667, 0.8333, 0.3524], ["Si", 0.0, 0.0, 0.3524], ["Si", 0.1667, 0.3333, 0.3524], ["Si", 0.3333, 0.6667, 0.3524], ["Si", 0.3333, 0.1667, 0.3524], ["Si", 0.5, 0.5, 0.3524], ["Si", 0.6667, 0.8333, 0.3524], ["Si", 0.5, 1.0, 0.3524], ["Si", 0.6667, 0.3333, 0.3524], ["Si", 0.8333, 0.6667, 0.3524], ["Si", 0.8333, 0.1667, 0.3524], ["C", 0.1667, 0.6667, 0.3396], ["C", 0.3333, 0.0, 0.3396], ["C", 0.1667, 0.1667, 0.3396], ["C", 0.3333, 0.5, 0.3396], ["C", 0.5, 0.8333, 0.3396], ["C", 0.5, 0.3333, 0.3396], ["C", 0.6667, 0.6667, 0.3396], ["C", 0.8333, 0.0, 0.3396], ["C", 0.6667, 0.1667, 0.3396], ["C", 0.8333, 0.5, 0.3396], ["C", 0.0, 0.8333, 0.3396], ["C", 0.0, 0.3333, 0.3396], ["H", 0.1667, 0.6667, 0.3179], ["H", 0.3333, 0.0, 0.3179], ["H", 0.1667, 0.1667, 0.3179], ["H", 0.3333, 0.5, 0.3179], ["H", 0.5, 0.8333, 0.3179], ["H", 0.5, 0.3333, 0.3179], ["H", 0.6667, 0.6667, 0.3179], ["H", 0.8333, 0.0, 0.3179], ["H", 0.6667, 0.1667, 0.3179], ["H", 0.8333, 0.5, 0.3179], ["H", 0.0, 0.8333, 0.3179], ["H", 0.0, 0.3333, 0.3179], ["Si", 0.9986, 0.5001, 0.9983], ["Si", 0.1686, 0.8344, 0.0083], ["Si", 0.9972, 0.9965, 0.9979], ["Si", 0.1647, 0.3335, 0.9974], ["Si", 0.3334, 0.6669, 0.999], ["Si", 0.3313, 0.1672, 0.9984], ["Si", 0.4925, 0.4972, 0.9988], ["Si", 0.666, 0.8312, 0.0088], ["Si", 0.5043, 0.0003, 0.9991], ["Si", 0.6645, 0.3328, 0.9975], ["Si", 0.8301, 0.6624, 0.9994], ["Si", 0.8332, 0.1688, 0.9987], ["C", 0.1668, 0.666, 0.0129], ["C", 0.3364, 0.0017, 0.0126], ["C", 0.1632, 0.1648, 0.0114], ["C", 0.3299, 0.4996, 0.0123], ["C", 0.4989, 0.8321, 0.0134], ["C", 0.4984, 0.3333, 0.0117], ["C", 0.6642, 0.6629, 0.0129], ["C", 0.8336, 0.0, 0.0127], ["C", 0.6665, 0.168, 0.0122], ["C", 0.8315, 0.4983, 0.0121], ["C", 0.9984, 0.8314, 0.0125], ["C", 0.9998, 0.3342, 0.0118], ["Si", 0.1661, 0.6649, 0.0517], ["Si", 0.335, 0.0018, 0.0516], ["Si", 0.1662, 0.1671, 0.05], ["Si", 0.3321, 0.499, 0.0505], ["Si", 0.4994, 0.833, 0.052], ["Si", 0.4993, 0.3333, 0.0502], ["Si", 0.6655, 0.6643, 0.0518], ["Si", 0.8344, 0.0016, 0.0517], ["Si", 0.6672, 0.168, 0.0504], ["Si", 0.8326, 0.4985, 0.0504], ["Si", 0.9995, 0.833, 0.0517], ["Si", 0.9996, 0.3336, 0.0502], ["C", 0.1667, 0.5, 0.0639], ["C", 0.3333, 0.8333, 0.0639], ["C", 0.1667, 1.0, 0.0639], ["C", 0.3333, 0.3333, 0.0639], ["C", 0.5, 0.6667, 0.0639], ["C", 0.5, 0.1667, 0.0639], ["C", 0.6667, 0.5, 0.0639], ["C", 0.8333, 0.8333, 0.0639], ["C", 0.6667, 1.0, 0.0639], ["C", 0.8333, 0.3333, 0.0639], ["C", 0.0, 0.6667, 0.0639], ["C", 0.0, 0.1667, 0.0639], ["Si", 0.1667, 0.5, 0.1024], ["Si", 0.3333, 0.8333, 0.1024], ["Si", 0.1667, 1.0, 0.1024], ["Si", 0.3333, 0.3333, 0.1024], ["Si", 0.5, 0.6667, 0.1024], ["Si", 0.5, 0.1667, 0.1024], ["Si", 0.6667, 0.5, 0.1024], ["Si", 0.8333, 0.8333, 0.1024], ["Si", 0.6667, 1.0, 0.1024], ["Si", 0.8333, 0.3333, 0.1024], ["Si", 0.0, 0.6667, 0.1024], ["Si", 0.0, 0.1667, 0.1024], ["C", 0.1667, 0.6667, 0.1152], ["C", 0.3333, 0.0, 0.1152], ["C", 0.1667, 0.1667, 0.1152], ["C", 0.3333, 0.5, 0.1152], ["C", 0.5, 0.8333, 0.1152], ["C", 0.5, 0.3333, 0.1152], ["C", 0.6667, 0.6667, 0.1152], ["C", 0.8333, 0.0, 0.1152], ["C", 0.6667, 0.1667, 0.1152], ["C", 0.8333, 0.5, 0.1152], ["C", 0.0, 0.8333, 0.1152], ["C", 0.0, 0.3333, 0.1152], ["Si", 0.1667, 0.6667, 0.1536], ["Si", 0.3333, 0.0, 0.1536], ["Si", 0.1667, 0.1667, 0.1536], ["Si", 0.3333, 0.5, 0.1536], ["Si", 0.5, 0.8333, 0.1536], ["Si", 0.5, 0.3333, 0.1536], ["Si", 0.6667, 0.6667, 0.1536], ["Si", 0.8333, 0.0, 0.1536], ["Si", 0.6667, 0.1667, 0.1536], ["Si", 0.8333, 0.5, 0.1536], ["Si", 0.0, 0.8333, 0.1536], ["Si", 0.0, 0.3333, 0.1536], ["C", 1.0, 0.5, 0.1663], ["C", 0.1667, 0.8333, 0.1663], ["C", 0.0, 0.0, 0.1663], ["C", 0.1667, 0.3333, 0.1663], ["C", 0.3333, 0.6667, 0.1663], ["C", 0.3333, 0.1667, 0.1663], ["C", 0.5, 0.5, 0.1663], ["C", 0.6667, 0.8333, 0.1663], ["C", 0.5, 1.0, 0.1663], ["C", 0.6667, 0.3333, 0.1663], ["C", 0.8333, 0.6667, 0.1663], ["C", 0.8333, 0.1667, 0.1663], ["Si", 1.0, 0.5, 0.2048], ["Si", 0.1667, 0.8333, 0.2048], ["Si", 0.0, 0.0, 0.2048], ["Si", 0.1667, 0.3333, 0.2048], ["Si", 0.3333, 0.6667, 0.2048], ["Si", 0.3333, 0.1667, 0.2048], ["Si", 0.5, 0.5, 0.2048], ["Si", 0.6667, 0.8333, 0.2048], ["Si", 0.5, 1.0, 0.2048], ["Si", 0.6667, 0.3333, 0.2048], ["Si", 0.8333, 0.6667, 0.2048], ["Si", 0.8333, 0.1667, 0.2048], ["C", 0.1667, 0.6667, 0.2176], ["C", 0.3333, 0.0, 0.2176], ["C", 0.1667, 0.1667, 0.2176], ["C", 0.3333, 0.5, 0.2176], ["C", 0.5, 0.8333, 0.2176], ["C", 0.5, 0.3333, 0.2176], ["C", 0.6667, 0.6667, 0.2176], ["C", 0.8333, 0.0, 0.2176], ["C", 0.6667, 0.1667, 0.2176], ["C", 0.8333, 0.5, 0.2176], ["C", 0.0, 0.8333, 0.2176], ["C", 0.0, 0.3333, 0.2176], ["H", 0.1667, 0.6667, 0.2394], ["H", 0.3333, 0.0, 0.2394], ["H", 0.1667, 0.1667, 0.2394], ["H", 0.3333, 0.5, 0.2394], ["H", 0.5, 0.8333, 0.2394], ["H", 0.5, 0.3333, 0.2394], ["H", 0.6667, 0.6667, 0.2394], ["H", 0.8333, 0.0, 0.2394], ["H", 0.6667, 0.1667, 0.2394], ["H", 0.8333, 0.5, 0.2394], ["H", 0.0, 0.8333, 0.2394], ["H", 0.0, 0.3333, 0.2394], ["Sr", 0.7629, 0.931, 0.7988], ["O", 0.4914, 0.5084, 0.9661], ["O", 0.8768, 0.5727, 0.9121], ["O", 0.7285, 0.5316, 0.6554], ["Sr", 0.8466, 0.021, 0.6858], ["O", 0.6786, 0.0904, 0.9112], ["Sr", 0.0495, 0.743, 0.9433], ["La", 0.5499, 0.5387, 0.6845], ["O", 0.4057, 0.643, 0.7023], ["O", 0.6015, 0.2041, 0.6446], ["Sr", 0.9951, 0.9842, 0.8549], ["O", 0.4692, 0.9856, 0.5898], ["O", 0.9446, 0.4698, 0.7054], ["Sr", 0.6747, 0.9278, 0.9439], ["Sr", 0.7817, 0.3189, 0.8067], ["O", 0.4498, 0.8815, 0.7536], ["O", 0.7458, 0.9463, 0.8525], ["La", 0.2118, 0.6731, 0.7623], ["O", 0.2818, 0.6369, 0.8902], ["O", 0.0721, 0.2387, 0.7053], ["O", 0.2447, 0.9616, 0.7109], ["Sr", 0.1426, 0.2352, 0.7922], ["O", 0.8828, 0.3595, 0.8577], ["O", 0.6241, 0.6755, 0.7745], ["Sr", 0.8516, 0.3342, 0.9338], ["O", 0.3867, 0.8311, 0.64], ["O", 0.8416, 0.1727, 0.5929], ["O", 0.0134, 0.7156, 0.7593], ["Sr", 0.5364, 0.4869, 0.8093], ["O", 0.9315, 0.2814, 0.6534], ["La", 0.0527, 0.1865, 0.6218], ["O", 0.2234, 0.3207, 0.8986], ["O", 0.7462, 0.6913, 0.7119], ["O", 0.8851, 0.1798, 0.7915], ["O", 0.7008, 0.2879, 0.7578], ["La", 0.4793, 0.3066, 0.6199], ["O", 0.5746, 0.3314, 0.9005], ["O", 0.337, 0.6833, 0.9666], ["O", 0.8603, 0.6607, 0.5916], ["Sr", 0.1385, 0.4237, 0.8621], ["La", 0.5352, 0.7406, 0.8714], ["Sr", 0.0663, 0.9548, 0.747], ["Sr", 0.7608, 0.5445, 0.7504], ["O", 0.1706, 0.3379, 0.9645], ["Sr", 0.4137, 0.8676, 0.6872], ["O", 0.3408, 0.3792, 0.6529], ["O", 0.5085, 0.9863, 0.967], ["O", 0.0268, 0.0049, 0.656], ["La", 0.4628, 0.1097, 0.7411], ["O", 0.5155, 0.3183, 0.7052], ["O", 0.0262, 0.5258, 0.5897], ["O", 0.6568, 0.8324, 0.5924], ["La", 0.997, 0.748, 0.8078], ["O", 0.9953, 0.9657, 0.8056], ["O", 0.665, 0.3351, 0.9643], ["O", 0.9931, 0.994, 0.5915], ["O", 0.5068, 0.4986, 0.5918], ["La", 0.7078, 0.2961, 0.6856], ["O", 0.2717, 0.348, 0.8326], ["Sr", 0.9637, 0.7027, 0.6853], ["O", 0.1177, 0.429, 0.7637], ["Sr", 0.4704, 0.1154, 0.9324], ["La", 0.608, 0.7945, 0.7377], ["O", 0.1836, 0.3446, 0.5906], ["O", 0.9775, 0.9716, 0.9657], ["O", 0.8339, 0.1579, 0.9663], ["La", 0.8642, 0.4426, 0.6235], ["La", 0.7841, 0.5132, 0.8659], ["O", 0.0637, 0.6397, 0.6471], ["Sr", 0.151, 0.1381, 0.9354], ["O", 0.3017, 0.1167, 0.7718], ["La", 0.3884, 0.2825, 0.8669], ["La", 0.3174, 0.5333, 0.9316], ["Sr", 0.2398, 0.16, 0.6853], ["La", 0.8987, 0.2411, 0.7457], ["O", 0.3146, 0.1451, 0.591], ["O", 0.666, 0.8526, 0.6523], ["O", 0.0109, 0.5184, 0.9659], ["Sr", 0.4486, 0.6372, 0.6229], ["O", 0.567, 0.247, 0.8369], ["O", 0.3291, 0.1545, 0.966], ["O", 0.8247, 0.6674, 0.9669], ["O", 0.2179, 0.9502, 0.9147], ["Sr", 0.8301, 0.8024, 0.6242], ["La", 0.2122, 0.7839, 0.6118], ["La", 0.1217, 0.4417, 0.684], ["O", 0.647, 0.0755, 0.7043], ["O", 0.2443, 0.039, 0.853], ["La", 0.6574, 0.5256, 0.9324], ["O", 0.6702, 0.3353, 0.5908], ["O", 0.2132, 0.752, 0.8055], ["Sr", 0.3713, 0.0218, 0.8145], ["O", 0.576, 0.5538, 0.8566], ["O", 0.7827, 0.5395, 0.8092], ["O", 0.3221, 0.6736, 0.5892], ["La", 0.2206, 0.8318, 0.8761], ["O", 0.8424, 0.9901, 0.7431], ["La", 0.6733, 0.1212, 0.8661], ["O", 0.5699, 0.6915, 0.9162], ["O", 0.9784, 0.7463, 0.857], ["O", 0.4514, 0.9127, 0.8575], ["La", 0.6307, 0.0144, 0.6233]]}, "definitions": "The barrier for holes is the channel's valence edge less the insulator's, and that for electrons is the insulator's conduction edge less the channel's. By our own rule, the glass's valence edge passes over one filled level for every 20 anions, which in oxides usually puts it 0.2 to 0.7 eV under the highest, and with nitrogen can put it further. Its conduction edge passes over up to as many empty levels that are spread over fewer than ten atoms.", "run_times": ["r²SCAN and HSE06 on the channel's crystal (8 atoms): 8 s on 16 vCPUs (Intel Xeon).", "melt, quench and vibrations of the glass with PET-MAD, 6 runs (99 atoms): 923 to 1,396 s each on 4 vCPUs (AMD EPYC, Intel Xeon).", "r²SCAN relaxation of the glass in the DFT code, 6 runs (99 atoms): 155 to 805 s each on 16 vCPUs (AMD EPYC, Intel Xeon).", "levels of the glass in the DFT code, once with HSE06 and twice with dielectric-dependent PBE0, 6 runs (99 atoms): 366 to 593 s each on 16 vCPUs (AMD EPYC).", "melt and quench of the insulator on the channel with PET-MAD, 10 runs (270 atoms): 919 to 2,736 s each on 16 vCPUs (AMD EPYC, Intel Xeon).", "r²SCAN relaxation of the stack in the DFT code, 10 runs (366 atoms): 304 to 736 s each on 16 vCPUs (AMD EPYC, Intel Xeon)."]}